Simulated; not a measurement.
{"formula": "Mg4Al", "space_group": "Immm", "property": "surface energy and work function", "of": {"face": "(0 1 1)", "termination": "Mg, with Mg at 0.86 Å and Al at 1.69 Å beneath it as cut"}, "method": {"name": "r²SCAN on a slab", "program": "dft", "known_error": "In our r²SCAN tests, work functions were 0.2 eV too low on average and up to 0.7 (37 faces of 16 crystals), and five elements' mean surface energies within 21% of measurement; compounds' are untested."}, "notes": ["The surface stress is rough: in our test on one face of a metal, it went from 0.8 to 1.9 N/m with the mesh and the thickness.", "The cut breaks 27.7 Mg–Mg (2.96 to 3.13 Å) and 15.8 Mg–Al (3.05 Å) bonds per nm², for the two new faces together.", "The slab is bare and stoichiometric. A learned potential (PET-OMat) chose its cut and starting positions, from which r²SCAN relaxed it. A reconstruction may have been missed, and no other thickness was tried."], "values": {"surface_energy_J_per_m2": 0.87, "work_function_eV": 3.52, "tensile_surface_stress_averaged_over_directions_N_per_m": 0.6, "outer_atoms_move_out_from_slab_middle_A": {"Mg": -0.25}}, "structure": {"cell": {"a": 3.13, "b": 4.33, "c": 15.582}, "sites": [["Mg", "4i", 0, 0, 0.1979], ["Mg", "4i", 0, 0, 0.4052], ["Al", "2a", 0, 0, 0]], "relaxed_in": "r²SCAN", "starting_structure": "a calculated one from the Alexandria database", "slab": {"atoms": 20, "thickness_A": 16.7, "surface_cell": {"a": 3.13, "b": 8.24, "gamma": 79.0}}}, "ground_state": {"method": "r²SCAN", "program": "dft", "energy_above_hull_meV_per_atom": 35, "magnetic_order": "none"}, "run_times": {"this_property": ["The learned potential PET-OMat, first guess at the structure, which DFT may not use (5 atoms): 7 s on 4 vCPUs (AMD EPYC).", "The learned potential PET-OMat, screening and relaxations of candidate slabs, 4 runs (at most 112 atoms): from 21 s (1 face) to 75 s (13 faces) on 16 vCPUs, summing to 2.6 min.", "r²SCAN relaxation in a fixed cell, 3 runs (cell with vacuum, 4 steps): from 15 s (10 atoms, 108 k-points) to 25 s (30 atoms, 49 k-points) on 16 vCPUs (Intel Xeon), summing to 61 s.", "r²SCAN single point, 3 runs: from 15 s (5 atoms, 3,146 k-points) to 31 s (20 atoms, 126 k-points, cell with vacuum) on 16 vCPUs, summing to 73 s.", "r²SCAN single point, 3 runs: from 30 s (10 atoms, 234 k-points, cell with vacuum) to 54 s (5 atoms, 2,106 k-points) on 4 vCPUs (Intel Xeon), summing to 2.2 min.", "Together these used 87 vCPU-minutes.", "These runs were for 3 cuts of its faces together."]}}